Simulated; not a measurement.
{"formula": "LuNiGa", "space_group": "Pnma", "property": "optical response and colour of a metal", "method": {"name": "r²SCAN", "program": "dft", "known_error": "In our tests on 21 metals, its reflectance near 633 nm missed the measured one by 4 percentage points in the median, but by 19 to 28 in copper, TiN and AuAl₂, and in an earlier test by 38 in VN."}, "notes": ["The spectrum is that of independent particles, without local fields or spin–orbit coupling. The free electrons' damping isn't calculated, but taken as 0.1 eV. The transitions between bands are smeared by 0.1 eV, and their lifetimes, which would smooth peaks and dips, are left out.", "A reflectance is a flat surface's at normal incidence, and the colour is that of its mirror reflection in daylight. They and ε are means over polarisations. The film is free-standing and has that mean ε, and the sunlight is AM1.5G. The sphere is far smaller than the wavelength, and a value for a range is a mean over photon energy.", "The lowest plasmon is taken as the first energy at which ε₁ rises through zero with an ε₂ under 2, or under 5 if that zero is sharp. The strongest peak of energy loss can lie far higher. Over 8 eV ε₁ often grazes zero, so the plasmon can be many eV wide, and another zero could have counted. Its energy hasn't been tested against measurement."], "values": {"unscreened_plasma_energy_of_free_electrons_eV": 3.86, "least_unscreened_plasma_energy_over_polarisations_eV": 3.0, "polarisation_of_plasmon_and_onset": "along b", "lowest_plasmon_eV": 14.6, "interband_onset_eV": null, "reflectance_percent": {"450 nm": 47, "550 nm": 55, "633 nm": 59, "650 nm": 59}, "permittivity_at_633_nm": {"ε1": -4.1, "ε2": 19}, "interband_ε2": {"0.5 eV": 91, "0.75 eV": 53, "1 eV": 30, "1.25 eV": 25, "1.5 eV": 22, "2 eV": 18, "3 eV": 12, "5 eV": 7.7}, "plasmonic_quality_−ε1/ε2_at_633_nm": 0.21, "colour_CIELAB": {"L*": 79, "a*": 1, "b*": 8, "C*": 8}, "sunlight_absorbed_by_an_opaque_piece_percent": 39, "daylight_through_a_10_nm_film_percent": 28, "width_of_hyperbolic_range_eV": 0.0, "absorption_of_a_small_sphere_in_water_um2_per_um3": {"400 to 700 nm": 19, "700 to 1350 nm": 5.7}, "mean_interband_ε2_from_800_to_2500_nm": 40}, "structure": {"cell": {"a": 6.665, "b": 4.203, "c": 7.189}, "sites": [["Lu", "4c", 0.0145, 0.25, 0.1974], ["Ni", "4c", 0.2902, 0.25, 0.9063], ["Ga", "4c", 0.1797, 0.25, 0.5785]], "relaxed_in": "r²SCAN", "starting_structure": "a calculated one from the Materials Project"}, "ground_state": {"method": "r²SCAN", "program": "dft", "energy_above_hull_meV_per_atom": 0, "magnetic_order": "none"}, "notes_on_the_results": {"notes": ["The free electrons' plasma energy is 3.86 eV (4.0 along a, 4.4 along b and 3.0 along c). The plasmon is given for light polarised along b, where the crystal conducts best. That polarisation's ε₁ first rises through zero at 2.54 eV, but with an ε₂ of 7.9 that is too damped to count as a plasmon. The lowest zero that is sharp, or has little loss, is the plasmon at 14.60 eV.", "For light polarised along b, the ε₂ of the transitions between bands is already over 1 at 0.3 eV, the lowest energy that is looked at, so no onset is given. A clear window, in which it stays under 1 just above the plasmon, is looked for only where the plasmon lies under 5 eV.", "At 633 nm, by axis, ε is −6.7 + 17i along a, −6.8 + 13i along b and 1.3 + 27i along c. Depending on the polarisation, it reflects 60% along a, 60% along b and 58% along c, a contrast of 2 points.", "The absorption of a small sphere of it in water has no strong, clear peak between 0.5 and 5 eV, but rises to 58 μm² per μm³ by 5 eV. The sphere's plasmon needs ε₁ near −3.5 and a small ε₂.", "From 4.09 eV to 5.46 eV, ε₁ is negative for one polarisation and positive for another, and that is the widest of several such stretches. But to count as hyperbolic it has to be larger in size than ε₂ in both, and no such range is 0.05 eV wide. Within that stretch it comes nearest at 4.43 eV, where ε is −0.97 + 7.2i along a, 1.2 + 6.7i along b and −1.1 + 5.9i along c."]}, "run_times": {"this_property": ["r²SCAN single point with independent-particle optics (12 atoms, 320 k-points, 160-point k-mesh for the optics, 216 bands, k·p interpolation between the k-points): 2.5 min on 4 vCPUs (AMD EPYC)."]}}